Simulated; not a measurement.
{"formula": "YBi(PO4)2", "space_group": "I-4m2", "property": "point defect", "of": {"defect": "F on O's site", "site": ["O", "8i", 0.1696, 0, 0.6606]}, "method": {"name": "r²SCAN supercell at one k-point, searched from several starting structures in PBEsol, corrected for its size, and set against HSE06's band edges", "program": "VASP 6.6.1, with our DFT code for the band edges and the permittivity, and pydefect 0.10.1 for the correction"}, "notes": ["The remaining notes are on the crystal's structure and ground state.", "With spin–orbit coupling a gap in r²SCAN is usually too narrow, so it needn't be nearer the real one than the gap without."], "caution": "Some of these results are doubtful; see the notes after them.", "values": {"host_band_gap_eV": 6.24, "stable_charges": [1, -1], "further_charges_may_be_stable": true, "transition_levels": [{"charges": "+1/-1", "above_valence_band_eV": 4.04, "below_conduction_band_eV": 2.2}], "formation_energy_with_fermi_level_at_valence_band_top_eV": {"+1": -2.16, "0": 2.44, "-1": 5.93}, "formation_energy_with_fermi_level_in_mid_gap_eV": 0.96, "growth_for_these_energies": {"favours_the_defect": "most", "chemical_potentials_from_elements_at_0_K_eV": {"F": -3.56, "O": -3.07}, "in_equilibrium_with": ["the phases into which the crystal would decompose, in its place", "elemental Bi", "solid BiPO₄ from the Materials Project", "solid YPO₄ from the Materials Project", "solid YF₃ from the Materials Project", "solid Bi₂P₄O₁₃ from the Materials Project"]}}, "structure": {"cell": {"a": 7.015, "c": 6.11}, "sites": [["Y", "2a", 0, 0, 0], ["Bi", "2c", 0, 0.5, 0.25], ["P", "2b", 0, 0, 0.5], ["P", "2d", 0, 0.5, 0.75], ["O", "8i", 0.1696, 0, 0.6606], ["O", "8i", 0.3247, 0, 0.0966]], "relaxed_in": "r²SCAN", "starting_structure": "a calculated one, made by putting other elements into a structure from the Materials Project or the Crystallography Open Database and relaxing it with the learned potential PET-OMat"}, "ground_state": {"method": "r²SCAN", "program": "our DFT code", "energy_above_hull_meV_per_atom": 22, "magnetic_order": "none"}, "notes_on_the_results": {"notes": ["Charges from +1 to −3 were calculated, in a supercell of 72 atoms whose images lie 9.9 Å apart. There, at one mean-value k-point, away from Γ, VASP relaxed 20 defect structures with PBEsol, and then, with r²SCAN, the best at each charge that the defect held. A relaxation stops, often at its first step in the second functional, once it is predicted to gain under 4 meV more in the first or 8 meV in the second, and that gain is counted. One that runs out of steps may have up to 50 meV left. The size correction (after Kumagai and Oba) uses a static permittivity of 13.4 to 16.6 by axis. Of two sites it is on the one that is lowest at a charge of +1, by 0.04 eV in PBEsol. Its other charges were started only there, and on another site its levels may differ.", "Aligned by the mean electrostatic potential, HSE06's valence-band top lies 0.58 eV below r²SCAN's, and its conduction-band bottom 0.23 eV above r²SCAN's, whose gap is 5.43 eV with the supercell's settings. These values leave out spin–orbit coupling, which narrows the ground state's gap by 1.26 eV. Unless it is said below, a deep level stays put while those edges move, so its depth changes by that edge's shift.", "The level (+1/−1) takes more than one electron at once (negative U), and there the charge 0 lies 0.56 eV higher.", "At a charge of +1, it has 1 P at 1.62 Å, where O had 1 P at 1.54 Å. At a charge of −1, it has 1 Y at 2.18 Å, 1 Bi at 2.22 Å, 3 O at 2.40 to 2.61 Å and 1 P at 2.57 Å, where O had 1 P at 1.54 Å and 1 Bi at 2.38 Å, and lies 1.3 Å off the site. At a charge of −3, it has 1 Y at 2.22 Å, 1 Bi at 2.22 Å and 4 O at 2.34 to 2.68 Å, where O had 1 P at 1.54 Å, 1 Bi at 2.38 Å and 1 O at 2.59 Å (of which 1 P is now 2.75 Å away), and lies 2.2 Å off the site, and one Bi atom has moved 1.3 Å towards the defect's site.", "These energies put the crystal 22 meV per atom above its competing phases of other formulas, which is within the functional's error, so it is taken as level with them, which narrows the chemical potentials' range or fixes them.", "The following capture's numbers are only for information, and aren't settled, since the energy of one of its two charges isn't. At a charge of −3 the defect can capture a hole from the valence-band top, which frees 5.16 eV. The atoms then rearrange, by 17.1 amu^½ Å in mass-weighted distance, and give 1.42 eV to phonons, so the emission peaks at 3.75 eV. Of that relaxation, 0.41 eV is the correction for the cell's size, mostly for the ions' polarisation beyond it. The motion and its forces are only those within the cell. An atom moves by 1.5 Å or more, so that distance is too long if a like site lies nearer. By the forces that set off that motion, the phonons' mean energy is 47 meV, and so the Huang–Rhys factor is 30. That makes the band 0.61 eV wide at half its height in the cold, and 0.72 eV at 300 K. The two states' parabolas cross 2.5 eV up, which is the classical barrier to capture without light. Any error in HSE06's gap passes into these energies. This capture is at the level (−2/−3), 5.16 eV above the valence-band top and 1.08 eV below the conduction-band bottom. That isn't among the levels above, since the state at a charge of −2 misses being stable by 0.12 eV where it comes nearest. In that state, with one unpaired electron and 64% of the atoms' spin on one Bi, it has 1 Y at 2.16 Å, 1 Bi at 2.21 Å and 3 O at 2.30 to 2.50 Å, where O had 1 P at 1.54 Å and 1 Bi at 2.38 Å (of which 1 P is now 2.91 Å away), and lies 1.8 Å off the site.", "At a charge of −3, but for the move of the conduction-band bottom to HSE06's, electrons are bound hardly more deeply than in the perfect crystal, if at all, and may lie on the host. So that charge isn't counted. Whether a charge more negative than −1 is stable isn't known, since that turns on an energy that this method can't give.", "These numbers aren't settled, and are only for information. With the Fermi level at the valence-band top, the formation energy came out at 11.34 eV at a charge of −2 and 16.50 eV at −3. Counted from the valence-band top, the runs put the level (−1/−3) at 5.29 eV.", "F₂ and O₂ are taken as no richer than at 1000 K and 1 bar, and all else is at 0 K. With the Fermi level less than 2.16 eV above the valence-band top, or less than 0.32 eV below the conduction-band bottom, its energy is below zero, so it would form until it had pushed the Fermi level back.", "At a charge of −3 it has moved so far that it is really an interstitial beside a vacancy. Only the nearest neighbours are listed, so longer bonds may be left out. In such a compound of Bi, HSE06's gap may be too wide as well as too narrow, and the levels' depths err with it. The edges' error also passes into the formation energies of charged states, and of those with a shallow or localised carrier.", "The remaining notes are on the crystal's structure and ground state.", "Without spin–orbit coupling, a wide gap in r²SCAN of an oxide of Bi is typically within about 10% of the measured edge of absorption."], "on_the_method": {"known_error": "Twenty donors' levels were 0.15 eV from measured ones on average, but the seven deeper than 0.1 eV were 0.4 off and the worst 1.4; formation energies were 0.5 eV off for Schottky and Frenkel pairs, nearly all in halides, and a like calculation of neutral oxygen vacancies was 0.8 eV off."}}, "run_times": {"this_property": ["Our DFT code, r²SCAN single point (12 atoms, 4×4×4 k-mesh): 8 s on 4 vCPUs (AMD EPYC).", "Our DFT code, HSE06 single point with band energies (12 atoms, 32 k-points, bands at 2 k-points): 12 s on 16 vCPUs (AMD EPYC).", "Our DFT code, r²SCAN single point with band energies (12 atoms, 5×5×5 k-mesh, bands at 4 k-points): 9 s on 4 vCPUs (Intel Xeon).", "Our DFT code, r²SCAN DFPT Γ-point phonons, permittivity and Born charges with their ground state (12 atoms, 4×4×4 k-mesh, further k-points of its own for the field's response): 21 s on 16 vCPUs (AMD EPYC).", "pydefect, finite-size charge corrections, 23 runs: 1 to 3 s each on 4 vCPUs (AMD EPYC), summing to 43 s.", "Its runs, timed or not, include those on the perfect crystal, and any on an element, but not those behind its hull of competing phases."]}}